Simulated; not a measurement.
{"material": "amorphous Ti₀.₆Al₀.₄O₁.₈ on GaN", "family": "amorphous insulators on GaN and silicon carbide", "design": {"channel": "GaN", "host": "Ti", "guest": "Al", "share": 0.4, "nitrogen": 0}, "what": "one periodic stack of amorphous Ti₀.₆Al₀.₄O₁.₈ and GaN(0001), with two interfaces", "formula": "Al16Ga120Ti24H18N120O81", "method": "Quenched from the melt with the learned potential PET-MAD, and partly relaxed in r²SCAN with the channel's inner planes held. The barriers use this stack's line-up, HSE06 edges for the channel, and dielectric-dependent PBE0 edges for the vibrating glass. The channel is two mirrored halves, whose backs are capped with hydrogen and face each other across a gap.", "check_against_measurements": {"summary": "Barriers for holes were compared with 18 photoemission values from three groups, mostly of simple oxides on GaN. A change of insulator within one group's values was 0.63 eV off, against 1.03 eV for predicting no change, but among the metal oxides alone it was hardly better than predicting no change. Barriers for electrons failed the same check (1.6 eV off, no better than no change), and oxynitrides, the interface's own dipole and the other properties are unchecked.", "properties": {"barrier for holes": {"bar": "missed, with an error in a change of 0.63 eV, where 0.5 was allowed and predicting no change gives 1.03", "least_change_taken_as_resolved": "0.65 eV"}}, "failed": {"barrier for electrons": "an error in a change of 1.63 eV, against a bar of 0.50 and 1.60 for predicting no change"}}, "known_limit": "Against 12 measured cases on GaN and SiC, ten of this method's conduction edges were within about 0.8 eV, as often high as low. MgO's was about 3 eV too low, and that of an oxide of Al and Ti 1.5 eV too high. So a change in the barrier for electrons between insulators was no better than predicting none.", "caveats": ["By our own rule, a cell is partly crystallised if its cations' strongest Bragg peak is over half a perfect crystal's. Glassy ones have 0.15 to 0.4 of it, and some lie between.", "The hybrid's gaps of these glasses can miss those of real films by about 2 eV either way. Silica's is 9.9 eV against a measured 8.9 (Afanas'ev and Stesmans, 2000), and MgO's barriers on GaN are 2.3 eV for holes and 0.1 for electrons, against a measured 1.2 and 2.8 (Supardan and colleagues, 2019)."], "why_null": "On GaN, this method put the conduction edge about 3 eV too low for MgO, and 1.5 eV too high for an oxide of Al and Ti, so it gives no barrier for electrons for insulators like those.", "against_photoemission": "This very pair wasn't compared. In the check's Al₀.₆₄Ti₀.₃₆O₁.₆₈ on GaN, the insulator's conduction edge over the channel's valence edge is 1.55 eV above one group's measured value, and the barrier for holes is 0.66 eV above one group's measured value. This design may miss by another amount.", "quench_ps": 13.8, "partly_crystallised": false, "strongest_bragg_peak_of_the_cations": 0.249, "barriers_ev": {"electrons": null, "holes": 1.163}, "r2scan_gap_at_one_k_point_ev": 2.332, "largest_force_left_ev_angstrom": 0.148, "structure_from_learned_potential": {"lattice_angstrom": [[9.567, 5.524, 0.0], [-9.567, 5.524, 0.0], [0.0, 0.0, 45.932]], "sites_fractional": [["Ga", 0.9999, 0.5015, 0.6099], ["Ga", 0.1661, 0.8402, 0.611], ["Ga", 0.0046, 0.0064, 0.6119], ["Ga", 0.1663, 0.3396, 0.6104], ["Ga", 0.334, 0.6738, 0.6119], ["Ga", 0.3395, 0.1698, 0.6123], ["Ga", 0.5016, 0.5086, 0.6086], ["Ga", 0.6674, 0.8347, 0.6114], ["Ga", 0.505, 0.0049, 0.6084], ["Ga", 0.6712, 0.3371, 0.6102], ["Ga", 0.8333, 0.6689, 0.6102], ["Ga", 0.8362, 0.169, 0.6099], ["N", 0.1663, 0.6721, 0.5974], ["N", 0.3361, 0.004, 0.5965], ["N", 0.1737, 0.1739, 0.598], ["N", 0.3296, 0.5053, 0.5964], ["N", 0.5008, 0.8351, 0.5968], ["N", 0.5023, 0.3381, 0.5981], ["N", 0.6698, 0.6727, 0.5957], ["N", 0.8362, 0.0005, 0.5971], ["N", 0.6721, 0.1722, 0.5957], ["N", 0.8345, 0.5013, 0.5957], ["N", 0.0009, 0.8395, 0.5972], ["N", 0.9997, 0.3354, 0.5959], ["Ga", 0.1668, 0.6675, 0.5547], ["Ga", 0.3333, 0.0005, 0.5542], ["Ga", 0.1678, 0.1676, 0.555], ["Ga", 0.3321, 0.5008, 0.5542], ["Ga", 0.5, 0.8327, 0.5544], ["Ga", 0.5001, 0.3335, 0.5547], ["Ga", 0.6677, 0.6681, 0.5539], ["Ga", 0.8338, 0.9995, 0.5546], ["Ga", 0.668, 0.1679, 0.5537], ["Ga", 0.8335, 0.5, 0.554], ["Ga", 0.0001, 0.8343, 0.5546], ["Ga", 0.9998, 0.3336, 0.5539], ["N", 0.0, 0.5, 0.5404], ["N", 0.1667, 0.8333, 0.5404], ["N", 0.0, 0.0, 0.5404], ["N", 0.1667, 0.3333, 0.5404], ["N", 0.3333, 0.6667, 0.5404], ["N", 0.3333, 0.1667, 0.5404], ["N", 0.5, 0.5, 0.5404], ["N", 0.6667, 0.8333, 0.5404], ["N", 0.5, 0.0, 0.5404], ["N", 0.6667, 0.3333, 0.5404], ["N", 0.8333, 0.6667, 0.5404], ["N", 0.8333, 0.1667, 0.5404], ["Ga", 0.0, 0.5, 0.4978], ["Ga", 0.1667, 0.8333, 0.4978], ["Ga", 0.0, 0.0, 0.4978], ["Ga", 0.1667, 0.3333, 0.4978], ["Ga", 0.3333, 0.6667, 0.4978], ["Ga", 0.3333, 0.1667, 0.4978], ["Ga", 0.5, 0.5, 0.4978], ["Ga", 0.6667, 0.8333, 0.4978], ["Ga", 0.5, 0.0, 0.4978], ["Ga", 0.6667, 0.3333, 0.4978], ["Ga", 0.8333, 0.6667, 0.4978], ["Ga", 0.8333, 0.1667, 0.4978], ["N", 0.1667, 0.6667, 0.4838], ["N", 0.3333, 1.0, 0.4838], ["N", 0.1667, 0.1667, 0.4838], ["N", 0.3333, 0.5, 0.4838], ["N", 0.5, 0.8333, 0.4838], ["N", 0.5, 0.3333, 0.4838], ["N", 0.6667, 0.6667, 0.4838], ["N", 0.8333, 1.0, 0.4838], ["N", 0.6667, 0.1667, 0.4838], ["N", 0.8333, 0.5, 0.4838], ["N", 0.0, 0.8333, 0.4838], ["N", 1.0, 0.3333, 0.4838], ["Ga", 0.1667, 0.6667, 0.4412], ["Ga", 0.3333, 1.0, 0.4412], ["Ga", 0.1667, 0.1667, 0.4412], ["Ga", 0.3333, 0.5, 0.4412], ["Ga", 0.5, 0.8333, 0.4412], ["Ga", 0.5, 0.3333, 0.4412], ["Ga", 0.6667, 0.6667, 0.4412], ["Ga", 0.8333, 1.0, 0.4412], ["Ga", 0.6667, 0.1667, 0.4412], ["Ga", 0.8333, 0.5, 0.4412], ["Ga", 0.0, 0.8333, 0.4412], ["Ga", 1.0, 0.3333, 0.4412], ["N", 0.0, 0.5, 0.4273], ["N", 0.1667, 0.8333, 0.4273], ["N", 0.0, 0.0, 0.4273], ["N", 0.1667, 0.3333, 0.4273], ["N", 0.3333, 0.6667, 0.4273], ["N", 0.3333, 0.1667, 0.4273], ["N", 0.5, 0.5, 0.4273], ["N", 0.6667, 0.8333, 0.4273], ["N", 0.5, 0.0, 0.4273], ["N", 0.6667, 0.3333, 0.4273], ["N", 0.8333, 0.6667, 0.4273], ["N", 0.8333, 0.1667, 0.4273], ["Ga", 0.0, 0.5, 0.3847], ["Ga", 0.1667, 0.8333, 0.3847], ["Ga", 0.0, 0.0, 0.3847], ["Ga", 0.1667, 0.3333, 0.3847], ["Ga", 0.3333, 0.6667, 0.3847], ["Ga", 0.3333, 0.1667, 0.3847], ["Ga", 0.5, 0.5, 0.3847], ["Ga", 0.6667, 0.8333, 0.3847], ["Ga", 0.5, 0.0, 0.3847], ["Ga", 0.6667, 0.3333, 0.3847], ["Ga", 0.8333, 0.6667, 0.3847], ["Ga", 0.8333, 0.1667, 0.3847], ["N", 0.1667, 0.6667, 0.3707], ["N", 0.3333, 1.0, 0.3707], ["N", 0.1667, 0.1667, 0.3707], ["N", 0.3333, 0.5, 0.3707], ["N", 0.5, 0.8333, 0.3707], ["N", 0.5, 0.3333, 0.3707], ["N", 0.6667, 0.6667, 0.3707], ["N", 0.8333, 1.0, 0.3707], ["N", 0.6667, 0.1667, 0.3707], ["N", 0.8333, 0.5, 0.3707], ["N", 0.0, 0.8333, 0.3707], ["N", 1.0, 0.3333, 0.3707], ["H", 0.3333, 1.0, 0.3485], ["H", 0.1667, 0.1667, 0.3485], ["H", 0.3333, 0.5, 0.3485], ["H", 0.5, 0.8333, 0.3485], ["H", 0.6667, 0.6667, 0.3485], ["H", 0.6667, 0.1667, 0.3485], ["H", 0.8333, 0.5, 0.3485], ["H", 0.0, 0.8333, 0.3485], ["H", 1.0, 0.3333, 0.3485], ["Ga", 0.9959, 0.4945, 0.0016], ["Ga", 0.1655, 0.8329, 0.0001], ["Ga", 0.0003, 0.0005, 0.9993], ["Ga", 0.1672, 0.3371, 0.999], ["Ga", 0.3316, 0.6623, 0.9995], ["Ga", 0.3313, 0.1643, 0.0003], ["Ga", 0.4974, 0.4963, 0.9995], ["Ga", 0.6679, 0.8276, 0.9992], ["Ga", 0.4977, 0.9936, 0.9993], ["Ga", 0.6616, 0.3287, 0.0024], ["Ga", 0.8302, 0.6657, 0.0002], ["Ga", 0.8318, 0.1616, 0.0016], ["N", 0.164, 0.665, 0.0133], ["N", 0.3325, 0.9977, 0.0139], ["N", 0.1661, 0.1693, 0.0129], ["N", 0.3318, 0.4998, 0.0141], ["N", 0.5003, 0.8284, 0.0132], ["N", 0.4956, 0.3277, 0.0152], ["N", 0.6636, 0.6606, 0.0146], ["N", 0.8335, 0.9947, 0.0143], ["N", 0.6626, 0.1609, 0.0137], ["N", 0.8308, 0.4976, 0.0145], ["N", 0.9996, 0.8328, 0.0134], ["N", 0.998, 0.3299, 0.0146], ["Ga", 0.1668, 0.6668, 0.0563], ["Ga", 0.3337, 0.0001, 0.0564], ["Ga", 0.1667, 0.1675, 0.056], ["Ga", 0.3334, 0.5001, 0.0563], ["Ga", 0.5005, 0.8324, 0.056], ["Ga", 0.4991, 0.3329, 0.0569], ["Ga", 0.666, 0.6656, 0.0565], ["Ga", 0.8334, 0.9985, 0.0565], ["Ga", 0.6658, 0.1655, 0.0565], ["Ga", 0.8331, 0.5002, 0.0568], ["Ga", 0.9999, 0.8334, 0.0563], ["Ga", 0.0002, 0.3328, 0.0568], ["N", 0.0, 0.5, 0.0705], ["N", 0.1667, 0.8333, 0.0705], ["N", 0.0, 0.0, 0.0705], ["N", 0.1667, 0.3333, 0.0705], ["N", 0.3333, 0.6667, 0.0705], ["N", 0.3333, 0.1667, 0.0705], ["N", 0.5, 0.5, 0.0705], ["N", 0.6667, 0.8333, 0.0705], ["N", 0.5, 0.0, 0.0705], ["N", 0.6667, 0.3333, 0.0705], ["N", 0.8333, 0.6667, 0.0705], ["N", 0.8333, 0.1667, 0.0705], ["Ga", 0.0, 0.5, 0.1131], ["Ga", 0.1667, 0.8333, 0.1131], ["Ga", 0.0, 0.0, 0.1131], ["Ga", 0.1667, 0.3333, 0.1131], ["Ga", 0.3333, 0.6667, 0.1131], ["Ga", 0.3333, 0.1667, 0.1131], ["Ga", 0.5, 0.5, 0.1131], ["Ga", 0.6667, 0.8333, 0.1131], ["Ga", 0.5, 0.0, 0.1131], ["Ga", 0.6667, 0.3333, 0.1131], ["Ga", 0.8333, 0.6667, 0.1131], ["Ga", 0.8333, 0.1667, 0.1131], ["N", 0.1667, 0.6667, 0.127], ["N", 0.3333, 1.0, 0.127], ["N", 0.1667, 0.1667, 0.127], ["N", 0.3333, 0.5, 0.127], ["N", 0.5, 0.8333, 0.127], ["N", 0.5, 0.3333, 0.127], ["N", 0.6667, 0.6667, 0.127], ["N", 0.8333, 1.0, 0.127], ["N", 0.6667, 0.1667, 0.127], ["N", 0.8333, 0.5, 0.127], ["N", 0.0, 0.8333, 0.127], ["N", 1.0, 0.3333, 0.127], ["Ga", 0.1667, 0.6667, 0.1696], ["Ga", 0.3333, 1.0, 0.1696], ["Ga", 0.1667, 0.1667, 0.1696], ["Ga", 0.3333, 0.5, 0.1696], ["Ga", 0.5, 0.8333, 0.1696], ["Ga", 0.5, 0.3333, 0.1696], ["Ga", 0.6667, 0.6667, 0.1696], ["Ga", 0.8333, 1.0, 0.1696], ["Ga", 0.6667, 0.1667, 0.1696], ["Ga", 0.8333, 0.5, 0.1696], ["Ga", 0.0, 0.8333, 0.1696], ["Ga", 1.0, 0.3333, 0.1696], ["N", 0.0, 0.5, 0.1836], ["N", 0.1667, 0.8333, 0.1836], ["N", 0.0, 0.0, 0.1836], ["N", 0.1667, 0.3333, 0.1836], ["N", 0.3333, 0.6667, 0.1836], ["N", 0.3333, 0.1667, 0.1836], ["N", 0.5, 0.5, 0.1836], ["N", 0.6667, 0.8333, 0.1836], ["N", 0.5, 0.0, 0.1836], ["N", 0.6667, 0.3333, 0.1836], ["N", 0.8333, 0.6667, 0.1836], ["N", 0.8333, 0.1667, 0.1836], ["Ga", 0.0, 0.5, 0.2262], ["Ga", 0.1667, 0.8333, 0.2262], ["Ga", 0.0, 0.0, 0.2262], ["Ga", 0.1667, 0.3333, 0.2262], ["Ga", 0.3333, 0.6667, 0.2262], ["Ga", 0.3333, 0.1667, 0.2262], ["Ga", 0.5, 0.5, 0.2262], ["Ga", 0.6667, 0.8333, 0.2262], ["Ga", 0.5, 0.0, 0.2262], ["Ga", 0.6667, 0.3333, 0.2262], ["Ga", 0.8333, 0.6667, 0.2262], ["Ga", 0.8333, 0.1667, 0.2262], ["N", 0.1667, 0.6667, 0.2401], ["N", 0.3333, 1.0, 0.2401], ["N", 0.1667, 0.1667, 0.2401], ["N", 0.3333, 0.5, 0.2401], ["N", 0.5, 0.8333, 0.2401], ["N", 0.5, 0.3333, 0.2401], ["N", 0.6667, 0.6667, 0.2401], ["N", 0.8333, 1.0, 0.2401], ["N", 0.6667, 0.1667, 0.2401], ["N", 0.8333, 0.5, 0.2401], ["N", 0.0, 0.8333, 0.2401], ["N", 1.0, 0.3333, 0.2401], ["H", 0.3333, 1.0, 0.2623], ["H", 0.1667, 0.1667, 0.2623], ["H", 0.3333, 0.5, 0.2623], ["H", 0.5, 0.8333, 0.2623], ["H", 0.6667, 0.6667, 0.2623], ["H", 0.6667, 0.1667, 0.2623], ["H", 0.8333, 0.5, 0.2623], ["H", 0.0, 0.8333, 0.2623], ["H", 1.0, 0.3333, 0.2623], ["Ti", 0.8373, 0.595, 0.8253], ["Ti", 0.7173, 0.0097, 0.675], ["Al", 0.6704, 0.4952, 0.8905], ["O", 0.4659, 0.9464, 0.96], ["O", 0.1261, 0.653, 0.9183], ["Al", 0.2635, 0.8056, 0.6722], ["Ti", 0.2465, 0.6703, 0.8817], ["O", 0.6924, 0.4421, 0.8094], ["Al", 0.0654, 0.3105, 0.8823], ["O", 0.0682, 0.9599, 0.7893], ["O", 0.0028, 0.5434, 0.7504], ["O", 0.2965, 0.7132, 0.8452], ["O", 0.3573, 0.3966, 0.7422], ["O", 0.5603, 0.3905, 0.8599], ["Ti", 0.0712, 0.966, 0.7454], ["O", 0.655, 0.3482, 0.9619], ["O", 0.275, 0.5767, 0.7738], ["O", 0.4888, 0.5605, 0.6451], ["O", 0.8505, 0.143, 0.6494], ["O", 0.555, 0.6702, 0.7617], ["O", 0.8205, 0.4993, 0.9113], ["Ti", 0.7911, 0.786, 0.9322], ["O", 0.3017, 0.2082, 0.8552], ["O", 0.8615, 0.0303, 0.8033], ["O", 0.8251, 0.6399, 0.6483], ["O", 0.8475, 0.5332, 0.7013], ["O", 0.6817, 0.3354, 0.6518], ["O", 0.6849, 0.6467, 0.9083], ["O", 0.4673, 0.4548, 0.9618], ["O", 0.1396, 0.6592, 0.6933], ["O", 0.9482, 0.2591, 0.7655], ["Ti", 0.3878, 0.3849, 0.7063], ["Ti", 0.0196, 0.6735, 0.7253], ["O", 0.3169, 0.6977, 0.6525], ["Ti", 0.9549, 0.3696, 0.7391], ["O", 0.3764, 0.9617, 0.6922], ["Ti", 0.5633, 0.0003, 0.88], ["Ti", 0.5063, 0.6583, 0.6766], ["O", 0.4373, 0.8489, 0.7497], ["Al", 0.6909, 0.4252, 0.722], ["O", 0.8284, 0.6099, 0.8649], ["Ti", 0.1719, 0.0007, 0.9391], ["O", 0.1018, 0.7084, 0.8685], ["O", 0.0518, 0.0462, 0.652], ["O", 0.0234, 0.092, 0.7444], ["Al", 0.2831, 0.7337, 0.7702], ["O", 0.874, 0.0531, 0.6956], ["Al", 0.3909, 0.5157, 0.7723], ["O", 0.3604, 0.1504, 0.6535], ["O", 0.101, 0.1779, 0.8915], ["O", 0.6696, 0.0929, 0.9105], ["Al", 0.1727, 0.7655, 0.8318], ["O", 0.588, 0.8335, 0.7031], ["O", 0.5225, 0.3361, 0.9103], ["Al", 0.8625, 0.0844, 0.8412], ["Al", 0.9313, 0.9202, 0.813], ["Al", 0.8155, 0.4892, 0.9492], ["O", 0.1931, 0.7817, 0.7438], ["Al", 0.6541, 0.1421, 0.7336], ["O", 0.1941, 0.4859, 0.8925], ["Ti", 0.9773, 0.6738, 0.8977], ["O", 0.6885, 0.5277, 0.7502], ["O", 0.8128, 0.7371, 0.8051], ["O", 0.1814, 0.9358, 0.837], ["O", 0.8229, 0.1344, 0.9629], ["O", 0.6898, 0.8005, 0.961], ["Al", 0.8382, 0.5054, 0.6633], ["Ti", 0.3383, 0.9653, 0.7321], ["Ti", 0.0341, 0.1837, 0.6764], ["O", 0.7848, 0.8729, 0.7541], ["O", 0.6561, 0.1253, 0.6952], ["Ti", 0.5327, 0.1672, 0.6718], ["O", 0.5552, 0.56, 0.6996], ["Ti", 0.5042, 0.3531, 0.8203], ["O", 0.0363, 0.0061, 0.9593], ["O", 0.8293, 0.9558, 0.9148], ["O", 0.9633, 0.4753, 0.9608], ["Ti", 0.2584, 0.0077, 0.8004], ["O", 0.4138, 0.1737, 0.8059], ["O", 0.2744, 0.8433, 0.7979], ["O", 0.2082, 0.2158, 0.6907], ["O", 0.2574, 0.0416, 0.757], ["O", 0.9866, 0.4934, 0.6504], ["O", 0.4366, 0.4484, 0.8024], ["O", 0.8384, 0.6536, 0.96], ["O", 0.1505, 0.3768, 0.9602], ["Ti", 0.5972, 0.8411, 0.7425], ["O", 0.1942, 0.8632, 0.9581], ["Ti", 0.1452, 0.0715, 0.8704], ["O", 0.53, 0.3101, 0.7026], ["Al", 0.875, 0.0697, 0.7651], ["O", 0.966, 0.2554, 0.8516], ["O", 0.6891, 0.006, 0.8543], ["Ti", 0.7446, 0.6945, 0.7652], ["O", 0.3167, 0.5192, 0.6911], ["O", 0.1413, 0.945, 0.7073], ["O", 0.5451, 0.0429, 0.6473], ["O", 0.9983, 0.8313, 0.9131], ["O", 0.4947, 0.1083, 0.7444], ["Al", 0.1889, 0.0327, 0.6723], ["Ti", 0.1476, 0.499, 0.6765], ["O", 0.6516, 0.8435, 0.6516], ["Ti", 0.1001, 0.4642, 0.9358], ["O", 0.4937, 0.1061, 0.8698], ["Al", 0.436, 0.2229, 0.8802], ["O", 0.2956, 0.6563, 0.9589], ["O", 0.9328, 0.7613, 0.7437], ["O", 0.3992, 0.8265, 0.901], ["O", 0.2575, 0.0603, 0.9025], ["O", 0.0081, 0.6414, 0.8153], ["O", 0.0322, 0.3551, 0.7018], ["O", 0.7104, 0.04, 0.7503], ["O", 0.9636, 0.9905, 0.8483], ["O", 0.132, 0.3518, 0.6503], ["Al", 0.489, 0.3243, 0.9474], ["O", 0.9671, 0.3046, 0.9145], ["Ti", 0.8296, 0.1123, 0.9256], ["Ti", 0.3271, 0.8129, 0.9404], ["O", 0.7655, 0.3209, 0.7357], ["O", 0.1785, 0.8746, 0.651], ["O", 0.338, 0.1587, 0.9587]]}, "structure_after_r2scan": {"lattice_angstrom": [[9.567, 5.524, 0.0], [-9.567, 5.524, 0.0], [0.0, 0.0, 45.932]], "sites_fractional": [["Ga", 0.0009, 0.5001, 0.6102], ["Ga", 0.1663, 0.8374, 0.6099], ["Ga", 0.0063, 0.0064, 0.6119], ["Ga", 0.1675, 0.3393, 0.6106], ["Ga", 0.3361, 0.6734, 0.6117], ["Ga", 0.3398, 0.1698, 0.6122], ["Ga", 0.5026, 0.5081, 0.6097], ["Ga", 0.6688, 0.8348, 0.6115], ["Ga", 0.5056, 0.0046, 0.6081], ["Ga", 0.6719, 0.3361, 0.6105], ["Ga", 0.8341, 0.6677, 0.6111], ["Ga", 0.8368, 0.1682, 0.6107], ["N", 0.1674, 0.6702, 0.5973], ["N", 0.3362, 0.0034, 0.5964], ["N", 0.1743, 0.1739, 0.598], ["N", 0.3317, 0.5052, 0.5967], ["N", 0.5027, 0.8354, 0.5966], ["N", 0.5035, 0.338, 0.5982], ["N", 0.6707, 0.6718, 0.5963], ["N", 0.8378, 0.0007, 0.5974], ["N", 0.6734, 0.172, 0.5958], ["N", 0.8356, 0.5009, 0.596], ["N", 0.0009, 0.8386, 0.5973], ["N", 0.0005, 0.3342, 0.5961], ["Ga", 0.1669, 0.667, 0.5546], ["Ga", 0.3335, 0.0006, 0.5541], ["Ga", 0.1679, 0.1678, 0.5549], ["Ga", 0.3325, 0.5007, 0.5544], ["Ga", 0.5003, 0.8328, 0.5543], ["Ga", 0.5004, 0.3337, 0.5549], ["Ga", 0.6679, 0.668, 0.5543], ["Ga", 0.8339, 0.9996, 0.5548], ["Ga", 0.6685, 0.1681, 0.5538], ["Ga", 0.8336, 0.5001, 0.5542], ["Ga", 0.9995, 0.834, 0.5547], ["Ga", 0.9997, 0.3333, 0.5541], ["N", 0.0, 0.5, 0.5404], ["N", 0.1667, 0.8333, 0.5404], ["N", 0.0, 0.0, 0.5404], ["N", 0.1667, 0.3333, 0.5404], ["N", 0.3333, 0.6667, 0.5404], ["N", 0.3333, 0.1667, 0.5404], ["N", 0.5, 0.5, 0.5404], ["N", 0.6667, 0.8333, 0.5404], ["N", 0.5, 0.0, 0.5404], ["N", 0.6667, 0.3333, 0.5404], ["N", 0.8333, 0.6667, 0.5404], ["N", 0.8333, 0.1667, 0.5404], ["Ga", 0.0, 0.5, 0.4978], ["Ga", 0.1667, 0.8333, 0.4978], ["Ga", 0.0, 0.0, 0.4978], ["Ga", 0.1667, 0.3333, 0.4978], ["Ga", 0.3333, 0.6667, 0.4978], ["Ga", 0.3333, 0.1667, 0.4978], ["Ga", 0.5, 0.5, 0.4978], ["Ga", 0.6667, 0.8333, 0.4978], ["Ga", 0.5, 0.0, 0.4978], ["Ga", 0.6667, 0.3333, 0.4978], ["Ga", 0.8333, 0.6667, 0.4978], ["Ga", 0.8333, 0.1667, 0.4978], ["N", 0.1667, 0.6667, 0.4838], ["N", 0.3333, 1.0, 0.4838], ["N", 0.1667, 0.1667, 0.4838], ["N", 0.3333, 0.5, 0.4838], ["N", 0.5, 0.8333, 0.4838], ["N", 0.5, 0.3333, 0.4838], ["N", 0.6667, 0.6667, 0.4838], ["N", 0.8333, 1.0, 0.4838], ["N", 0.6667, 0.1667, 0.4838], ["N", 0.8333, 0.5, 0.4838], ["N", 0.0, 0.8333, 0.4838], ["N", 1.0, 0.3333, 0.4838], ["Ga", 0.1667, 0.6667, 0.4412], ["Ga", 0.3333, 1.0, 0.4412], ["Ga", 0.1667, 0.1667, 0.4412], ["Ga", 0.3333, 0.5, 0.4412], ["Ga", 0.5, 0.8333, 0.4412], ["Ga", 0.5, 0.3333, 0.4412], ["Ga", 0.6667, 0.6667, 0.4412], ["Ga", 0.8333, 1.0, 0.4412], ["Ga", 0.6667, 0.1667, 0.4412], ["Ga", 0.8333, 0.5, 0.4412], ["Ga", 0.0, 0.8333, 0.4412], ["Ga", 1.0, 0.3333, 0.4412], ["N", 0.0, 0.5, 0.4273], ["N", 0.1667, 0.8333, 0.4273], ["N", 0.0, 0.0, 0.4273], ["N", 0.1667, 0.3333, 0.4273], ["N", 0.3333, 0.6667, 0.4273], ["N", 0.3333, 0.1667, 0.4273], ["N", 0.5, 0.5, 0.4273], ["N", 0.6667, 0.8333, 0.4273], ["N", 0.5, 0.0, 0.4273], ["N", 0.6667, 0.3333, 0.4273], ["N", 0.8333, 0.6667, 0.4273], ["N", 0.8333, 0.1667, 0.4273], ["Ga", 0.0, 0.5, 0.3847], ["Ga", 0.1667, 0.8333, 0.3847], ["Ga", 0.0, 0.0, 0.3847], ["Ga", 0.1667, 0.3333, 0.3847], ["Ga", 0.3333, 0.6667, 0.3847], ["Ga", 0.3333, 0.1667, 0.3847], ["Ga", 0.5, 0.5, 0.3847], ["Ga", 0.6667, 0.8333, 0.3847], ["Ga", 0.5, 0.0, 0.3847], ["Ga", 0.6667, 0.3333, 0.3847], ["Ga", 0.8333, 0.6667, 0.3847], ["Ga", 0.8333, 0.1667, 0.3847], ["N", 0.1667, 0.6667, 0.3707], ["N", 0.3333, 1.0, 0.3707], ["N", 0.1667, 0.1667, 0.3707], ["N", 0.3333, 0.5, 0.3707], ["N", 0.5, 0.8333, 0.3707], ["N", 0.5, 0.3333, 0.3707], ["N", 0.6667, 0.6667, 0.3707], ["N", 0.8333, 1.0, 0.3707], ["N", 0.6667, 0.1667, 0.3707], ["N", 0.8333, 0.5, 0.3707], ["N", 0.0, 0.8333, 0.3707], ["N", 1.0, 0.3333, 0.3707], ["H", 0.3333, 1.0, 0.3485], ["H", 0.1667, 0.1667, 0.3485], ["H", 0.3333, 0.5, 0.3485], ["H", 0.5, 0.8333, 0.3485], ["H", 0.6667, 0.6667, 0.3485], ["H", 0.6667, 0.1667, 0.3485], ["H", 0.8333, 0.5, 0.3485], ["H", 0.0, 0.8333, 0.3485], ["H", 1.0, 0.3333, 0.3485], ["Ga", 0.9948, 0.4939, 0.0016], ["Ga", 0.1645, 0.8328, 0.0001], ["Ga", 0.9995, 0.0001, 0.9994], ["Ga", 0.166, 0.337, 0.9991], ["Ga", 0.3306, 0.6625, 0.9996], ["Ga", 0.3301, 0.1636, 0.0003], ["Ga", 0.4961, 0.4957, 0.9996], ["Ga", 0.6678, 0.8272, 0.9993], ["Ga", 0.4967, 0.9932, 0.9994], ["Ga", 0.6606, 0.3284, 0.0025], ["Ga", 0.8294, 0.6652, 0.0003], ["Ga", 0.8309, 0.1609, 0.0016], ["N", 0.1629, 0.6649, 0.0133], ["N", 0.3315, 0.9973, 0.0139], ["N", 0.1655, 0.1692, 0.0129], ["N", 0.3309, 0.4997, 0.0141], ["N", 0.4999, 0.8281, 0.0132], ["N", 0.4945, 0.3271, 0.0153], ["N", 0.6629, 0.6598, 0.0147], ["N", 0.833, 0.9946, 0.0145], ["N", 0.6619, 0.1607, 0.0137], ["N", 0.83, 0.4971, 0.0146], ["N", 0.9989, 0.8325, 0.0135], ["N", 0.997, 0.3295, 0.0146], ["Ga", 0.1666, 0.6669, 0.0563], ["Ga", 0.3335, 0.0001, 0.0564], ["Ga", 0.1666, 0.1676, 0.056], ["Ga", 0.3333, 0.5001, 0.0563], ["Ga", 0.5004, 0.8324, 0.056], ["Ga", 0.4989, 0.3328, 0.0569], ["Ga", 0.6659, 0.6655, 0.0565], ["Ga", 0.8334, 0.9986, 0.0565], ["Ga", 0.6656, 0.1655, 0.0565], ["Ga", 0.833, 0.5002, 0.0568], ["Ga", 0.9998, 0.8333, 0.0562], ["Ga", 0.0001, 0.3328, 0.0568], ["N", 0.0, 0.5, 0.0705], ["N", 0.1667, 0.8333, 0.0705], ["N", 0.0, 0.0, 0.0705], ["N", 0.1667, 0.3333, 0.0705], ["N", 0.3333, 0.6667, 0.0705], ["N", 0.3333, 0.1667, 0.0705], ["N", 0.5, 0.5, 0.0705], ["N", 0.6667, 0.8333, 0.0705], ["N", 0.5, 0.0, 0.0705], ["N", 0.6667, 0.3333, 0.0705], ["N", 0.8333, 0.6667, 0.0705], ["N", 0.8333, 0.1667, 0.0705], ["Ga", 0.0, 0.5, 0.1131], ["Ga", 0.1667, 0.8333, 0.1131], ["Ga", 0.0, 0.0, 0.1131], ["Ga", 0.1667, 0.3333, 0.1131], ["Ga", 0.3333, 0.6667, 0.1131], ["Ga", 0.3333, 0.1667, 0.1131], ["Ga", 0.5, 0.5, 0.1131], ["Ga", 0.6667, 0.8333, 0.1131], ["Ga", 0.5, 0.0, 0.1131], ["Ga", 0.6667, 0.3333, 0.1131], ["Ga", 0.8333, 0.6667, 0.1131], ["Ga", 0.8333, 0.1667, 0.1131], ["N", 0.1667, 0.6667, 0.127], ["N", 0.3333, 1.0, 0.127], ["N", 0.1667, 0.1667, 0.127], ["N", 0.3333, 0.5, 0.127], ["N", 0.5, 0.8333, 0.127], ["N", 0.5, 0.3333, 0.127], ["N", 0.6667, 0.6667, 0.127], ["N", 0.8333, 1.0, 0.127], ["N", 0.6667, 0.1667, 0.127], ["N", 0.8333, 0.5, 0.127], ["N", 0.0, 0.8333, 0.127], ["N", 1.0, 0.3333, 0.127], ["Ga", 0.1667, 0.6667, 0.1696], ["Ga", 0.3333, 1.0, 0.1696], ["Ga", 0.1667, 0.1667, 0.1696], ["Ga", 0.3333, 0.5, 0.1696], ["Ga", 0.5, 0.8333, 0.1696], ["Ga", 0.5, 0.3333, 0.1696], ["Ga", 0.6667, 0.6667, 0.1696], ["Ga", 0.8333, 1.0, 0.1696], ["Ga", 0.6667, 0.1667, 0.1696], ["Ga", 0.8333, 0.5, 0.1696], ["Ga", 0.0, 0.8333, 0.1696], ["Ga", 1.0, 0.3333, 0.1696], ["N", 0.0, 0.5, 0.1836], ["N", 0.1667, 0.8333, 0.1836], ["N", 0.0, 0.0, 0.1836], ["N", 0.1667, 0.3333, 0.1836], ["N", 0.3333, 0.6667, 0.1836], ["N", 0.3333, 0.1667, 0.1836], ["N", 0.5, 0.5, 0.1836], ["N", 0.6667, 0.8333, 0.1836], ["N", 0.5, 0.0, 0.1836], ["N", 0.6667, 0.3333, 0.1836], ["N", 0.8333, 0.6667, 0.1836], ["N", 0.8333, 0.1667, 0.1836], ["Ga", 0.0, 0.5, 0.2262], ["Ga", 0.1667, 0.8333, 0.2262], ["Ga", 0.0, 0.0, 0.2262], ["Ga", 0.1667, 0.3333, 0.2262], ["Ga", 0.3333, 0.6667, 0.2262], ["Ga", 0.3333, 0.1667, 0.2262], ["Ga", 0.5, 0.5, 0.2262], ["Ga", 0.6667, 0.8333, 0.2262], ["Ga", 0.5, 0.0, 0.2262], ["Ga", 0.6667, 0.3333, 0.2262], ["Ga", 0.8333, 0.6667, 0.2262], ["Ga", 0.8333, 0.1667, 0.2262], ["N", 0.1667, 0.6667, 0.2401], ["N", 0.3333, 1.0, 0.2401], ["N", 0.1667, 0.1667, 0.2401], ["N", 0.3333, 0.5, 0.2401], ["N", 0.5, 0.8333, 0.2401], ["N", 0.5, 0.3333, 0.2401], ["N", 0.6667, 0.6667, 0.2401], ["N", 0.8333, 1.0, 0.2401], ["N", 0.6667, 0.1667, 0.2401], ["N", 0.8333, 0.5, 0.2401], ["N", 0.0, 0.8333, 0.2401], ["N", 1.0, 0.3333, 0.2401], ["H", 0.3333, 1.0, 0.2623], ["H", 0.1667, 0.1667, 0.2623], ["H", 0.3333, 0.5, 0.2623], ["H", 0.5, 0.8333, 0.2623], ["H", 0.6667, 0.6667, 0.2623], ["H", 0.6667, 0.1667, 0.2623], ["H", 0.8333, 0.5, 0.2623], ["H", 0.0, 0.8333, 0.2623], ["H", 1.0, 0.3333, 0.2623], ["Ti", 0.833, 0.5839, 0.8259], ["Ti", 0.7199, 0.0051, 0.6756], ["Al", 0.6702, 0.4932, 0.8905], ["O", 0.4619, 0.9447, 0.9604], ["O", 0.12, 0.6484, 0.9186], ["Al", 0.2678, 0.8015, 0.6711], ["Ti", 0.2417, 0.6686, 0.8815], ["O", 0.6892, 0.43, 0.81], ["Al", 0.061, 0.3077, 0.8822], ["O", 0.0579, 0.9577, 0.7891], ["O", 0.0144, 0.5409, 0.7504], ["O", 0.2902, 0.7099, 0.845], ["O", 0.3665, 0.4011, 0.7439], ["O", 0.5622, 0.3882, 0.8602], ["Ti", 0.0495, 0.9678, 0.7456], ["O", 0.6525, 0.3474, 0.9621], ["O", 0.2871, 0.5807, 0.7755], ["O", 0.4886, 0.5522, 0.6468], ["O", 0.8498, 0.1424, 0.6501], ["O", 0.5774, 0.6675, 0.7629], ["O", 0.8182, 0.4946, 0.9114], ["Ti", 0.793, 0.7865, 0.9322], ["O", 0.3066, 0.2071, 0.854], ["O", 0.8525, 0.0249, 0.8046], ["O", 0.8298, 0.6382, 0.6493], ["O", 0.8522, 0.523, 0.702], ["O", 0.6831, 0.3334, 0.652], ["O", 0.6864, 0.6451, 0.9087], ["O", 0.4652, 0.4529, 0.962], ["O", 0.1425, 0.6586, 0.6926], ["O", 0.9475, 0.2694, 0.7697], ["Ti", 0.3911, 0.3908, 0.7075], ["Ti", 0.0271, 0.6656, 0.7248], ["O", 0.325, 0.6982, 0.6522], ["Ti", 0.9471, 0.3613, 0.7401], ["O", 0.3653, 0.9656, 0.6898], ["Ti", 0.5581, 0.9946, 0.881], ["Ti", 0.5075, 0.6594, 0.6772], ["O", 0.4754, 0.8387, 0.7584], ["Al", 0.692, 0.4167, 0.7222], ["O", 0.8281, 0.6074, 0.8655], ["Ti", 0.1683, 0.9993, 0.9387], ["O", 0.1041, 0.7169, 0.8691], ["O", 0.06, 0.0465, 0.6521], ["O", 0.0279, 0.112, 0.7459], ["Al", 0.3024, 0.7411, 0.7705], ["O", 0.8775, 0.0451, 0.6954], ["Al", 0.4048, 0.5223, 0.7736], ["O", 0.3569, 0.1484, 0.6532], ["O", 0.1071, 0.1817, 0.8901], ["O", 0.6581, 0.0857, 0.9123], ["Al", 0.1678, 0.7632, 0.8312], ["O", 0.5879, 0.8336, 0.7035], ["O", 0.5204, 0.3341, 0.9105], ["Al", 0.8566, 0.0785, 0.8424], ["Al", 0.9235, 0.9137, 0.8136], ["Al", 0.8133, 0.4874, 0.9492], ["O", 0.2215, 0.7881, 0.7408], ["Al", 0.6428, 0.1268, 0.7341], ["O", 0.1872, 0.4834, 0.8928], ["Ti", 0.9747, 0.672, 0.8979], ["O", 0.7003, 0.5202, 0.7511], ["O", 0.8126, 0.7289, 0.8063], ["O", 0.1752, 0.9339, 0.836], ["O", 0.8199, 0.1313, 0.963], ["O", 0.6938, 0.8014, 0.9614], ["Al", 0.8406, 0.5011, 0.6636], ["Ti", 0.3119, 0.9731, 0.7291], ["Ti", 0.04, 0.1815, 0.6767], ["O", 0.8137, 0.8759, 0.7549], ["O", 0.6493, 0.1175, 0.6955], ["Ti", 0.5317, 0.1625, 0.6716], ["O", 0.5579, 0.5649, 0.7014], ["Ti", 0.5013, 0.3446, 0.8206], ["O", 0.0344, 0.0039, 0.9596], ["O", 0.8296, 0.9558, 0.9148], ["O", 0.9594, 0.4711, 0.9611], ["Ti", 0.251, 0.0038, 0.7991], ["O", 0.409, 0.1662, 0.8047], ["O", 0.2656, 0.8387, 0.7969], ["O", 0.209, 0.2331, 0.6929], ["O", 0.2398, 0.043, 0.7565], ["O", 0.9889, 0.4907, 0.6506], ["O", 0.4409, 0.4481, 0.804], ["O", 0.8373, 0.6514, 0.9604], ["O", 0.1475, 0.375, 0.9603], ["Ti", 0.6191, 0.8407, 0.7433], ["O", 0.1911, 0.8625, 0.9582], ["Ti", 0.1473, 0.0718, 0.8691], ["O", 0.5304, 0.3056, 0.7033], ["Al", 0.8813, 0.0825, 0.7676], ["O", 0.955, 0.2498, 0.8526], ["O", 0.6847, 0.9961, 0.8564], ["Ti", 0.7585, 0.6879, 0.7655], ["O", 0.3184, 0.5241, 0.6925], ["O", 0.1381, 0.957, 0.707], ["O", 0.5426, 0.04, 0.647], ["O", 0.9947, 0.8282, 0.9143], ["O", 0.4776, 0.0761, 0.7448], ["Al", 0.1903, 0.0155, 0.67], ["Ti", 0.1464, 0.4916, 0.6773], ["O", 0.6539, 0.8412, 0.6518], ["Ti", 0.0952, 0.4598, 0.9356], ["O", 0.4914, 0.1022, 0.8701], ["Al", 0.4372, 0.222, 0.8801], ["O", 0.2931, 0.6562, 0.9594], ["O", 0.9463, 0.7546, 0.7432], ["O", 0.3933, 0.8228, 0.9014], ["O", 0.2539, 0.0575, 0.9019], ["O", 0.0041, 0.6307, 0.8164], ["O", 0.0296, 0.3528, 0.7025], ["O", 0.7266, 0.044, 0.7485], ["O", 0.9606, 0.9877, 0.8488], ["O", 0.1355, 0.3514, 0.6506], ["Al", 0.4863, 0.3226, 0.9474], ["O", 0.9631, 0.2983, 0.9148], ["Ti", 0.8222, 0.1083, 0.9256], ["Ti", 0.3237, 0.8115, 0.9407], ["O", 0.7559, 0.3071, 0.7372], ["O", 0.1736, 0.8621, 0.6502], ["O", 0.3355, 0.157, 0.9587]]}, "definitions": "The barrier for holes is the channel's valence edge less the insulator's, and that for electrons is the insulator's conduction edge less the channel's. By our own rule, the glass's valence edge passes over one filled level for every 20 anions, which in oxides usually puts it 0.2 to 0.7 eV under the highest, and with nitrogen can put it further. Its conduction edge passes over up to as many empty levels that are spread over fewer than ten atoms.", "run_times": ["r²SCAN and HSE06 on the channel's crystal (4 atoms): 11 s on 16 vCPUs (Intel Xeon).", "melt, quench and vibrations of the glass with PET-MAD, 6 runs (112 atoms): 2,667 to 2,996 s each on 4 vCPUs (AMD EPYC).", "r²SCAN relaxation of the glass in the DFT code, 6 runs (112 atoms): 187 to 575 s each on 16 vCPUs (AMD EPYC, Intel Xeon).", "levels of the glass in the DFT code, once with HSE06 and twice with dielectric-dependent PBE0, 6 runs (112 atoms): 313 to 1,207 s each on 16 vCPUs (AMD EPYC, Intel Xeon).", "melt and quench of the insulator on the channel with PET-MAD, 10 runs (289 atoms): 1,029 to 2,101 s each on 16 vCPUs (AMD EPYC, Intel Xeon).", "r²SCAN relaxation of the stack in the DFT code, 10 runs (379 atoms): 300 to 1,077 s each on 16 vCPUs (AMD EPYC, Intel Xeon)."]}